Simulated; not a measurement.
{"formula": "KCd4P3", "space_group": "R-3m", "property": "band gap under pressure", "method": {"name": "r²SCAN, from cells of slightly less and more volume with the shape and atoms relaxed, at 0 K", "program": "dft", "known_error": "In our tests of r²SCAN on nine mostly stiff crystals without moments, the gap's dE/d ln V was on average 1.0 eV from the measured one and its dE/dP 7 meV per GPa, though a soft crystal's error per GPa can be many times that."}, "caution": "Some of these results are doubtful; see the notes after them.", "structure": {"cell": {"a": 4.366, "c": 35.675}, "sites": [["K", "3a", 0, 0, 0], ["Cd", "6c", 0, 0, 0.1982], ["Cd", "6c", 0, 0, 0.409], ["P", "3b", 0, 0, 0.5], ["P", "6c", 0, 0, 0.2706]], "relaxed_in": "r²SCAN", "starting_structure": "a measured one from the Crystallography Open Database"}, "values": {"gap_slope_with_pressure_meV_per_GPa": 13.6, "gap_slope_with_log_volume_eV": -0.57, "least_direct_gap_slope_with_log_volume_eV": -0.57, "hydrostatic_bulk_modulus_GPa": 42.2}, "ground_state": {"method": "r²SCAN", "program": "dft", "energy_above_hull_meV_per_atom": 0, "band_gap_eV": 0.34, "magnetic_order": "none"}, "notes_on_the_results": {"notes": ["With 1% less and more volume (steps of 0.01 in ln V), and the shape and atoms relaxed, the pressure changes by +0.43 and −0.41 GPa, which is a bulk modulus of 42.2 GPa. Each 1% of volume changes a by 0.22% and c by 0.56%.", "The r²SCAN gap changes by +5 meV when squeezed and by −6 meV when stretched, so dE/d ln V is −0.57 eV and dE/dP is 13.6 meV per GPa.", "The gap stays direct, so the least direct gap has nearly the same slope.", "A slope of under 1 eV in the volume is within the method's error, so even its sign is unsure.", "The remaining notes are on the crystal's structure and ground state.", "In r²SCAN, a gap as narrow as this crystal's is often half the real one, or less."]}, "run_times": {"this_property": ["r²SCAN relaxation in a fixed cell, 5 runs (8 atoms, 242 k-points): from 6 s (1 step) to 11 s (4 steps) on 16 vCPUs (AMD EPYC), summing to 43 s.", "r²SCAN single point with band energies, 3 runs (8 atoms, 121 k-points, bands at 22 k-points): 7 to 8 s each on 4 vCPUs (AMD EPYC), summing to 22 s.", "Together these used 13 vCPU-minutes."]}}